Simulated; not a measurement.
{"formula": "Na2Al2Si3O10", "space_group": "C2", "property": "spin–orbit splittings at the band edges", "method": {"name": "r²SCAN with spin–orbit coupling", "program": "dft", "known_error": "In our tests on 11 semiconductors with no atom heavier than tellurium, r²SCAN's split-off energies were typically 5% under the measured ones (in Carrier and Wei, arXiv:cond-mat/0403409), while its gaps are usually too narrow, and its spin splittings have had only one test against measurement (Sakano et al., arXiv:1205.3005)."}, "notes": ["The bands, and so the gap, were made self-consistent with spin–orbit coupling, with no atom moved.", "The remaining notes are on the crystal's structure and ground state.", "The gap in r²SCAN is typically 20 to 30% too narrow, by our tests."], "caution": "The crystal's structure or ground state is in some doubt; see the notes after the results.", "values": {"r²SCAN_gap_without_the_coupling_eV": 5.34, "r²SCAN_gap_with_the_coupling_eV": 5.34, "valence_top_at": "Γ", "conduction_bottom_at": "Γ", "valence_spin_splitting_meV": 0, "valence_spin_splitting_coefficient_α_eV_Å": "under 0.05", "conduction_spin_splitting_meV": 0, "conduction_spin_splitting_coefficient_α_eV_Å": "under 0.05"}, "structure": {"cell": {"a": 15.98, "b": 6.397, "c": 11.483, "beta": 133.7}, "sites": [["Na", "4c", 0.1178, 0, 0.3588], ["Na", "4c", 0.2486, 0.2854, 0.8609], ["Al", "4c", 0.0987, 0.5161, 0.2221], ["Al", "4c", 0.1312, 0.763, 0.7177], ["Si", "2a", 0, 0.9003, 0], ["Si", "2b", 0, 0.1468, 0.5], ["Si", "4c", 0.0943, 0.5193, 0.4637], ["Si", "4c", 0.1264, 0.2734, 0.0223], ["O", "4c", -0.0058, 0.7119, 0.6455], ["O", "4c", 0.0313, 0.2878, 0.4148], ["O", "4c", 0.0449, 0.4479, 0.8873], ["O", "4c", 0.0603, 1.0421, 0.9553], ["O", "4c", 0.1008, 0.7662, 0.1597], ["O", "4c", 0.1146, 1.0166, 0.645], ["O", "4c", 0.1537, 0.3272, 0.1829], ["O", "4c", 0.1585, 0.5529, 0.6486], ["O", "4c", 0.1777, 0.5093, 0.4298], ["O", "4c", 0.249, 0.2538, 0.0709]], "relaxed_in": "r²SCAN", "starting_structure": "a calculated one from the Materials Project"}, "ground_state": {"method": "r²SCAN", "program": "dft", "energy_above_hull_meV_per_atom": 45, "magnetic_order": "none"}, "notes_on_the_results": {"notes": ["Without the coupling, neither edge is a threefold level that lies clear of the other bands, so no split-off energy is given.", "Spins at the valence edge: the band's two branches lie within 1 meV of each other. Near Γ they have no splitting that is linear in k, or one with a coefficient under 0.05 eV Å. The fit gives about 0.005, which is too small to be resolved here.", "Spins at the conduction edge: the band's two branches lie within 1 meV of each other. Near Γ they have no splitting that is linear in k, or one with a coefficient under 0.05 eV Å.", "The remaining notes are on the crystal's structure and ground state.", "Learned potentials relaxed some other structures of this formula and put them higher, and DFT didn't calculate them, so one may still be lower."]}, "run_times": {"this_property": ["r²SCAN+SOC single point with band energies (34 atoms, 24 k-points, with a search for the band edges over many further k-points): 92 s on 16 vCPUs (AMD EPYC)."]}}